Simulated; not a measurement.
{"formula": "Ga3AlO6", "space_group": "R-3", "property": "Seebeck coefficient against doping and temperature", "of": {"carriers": "electrons"}, "method": {"name": "Boltzmann equation at a constant relaxation time, on HSE06's bands with spin–orbit coupling, as our own script fitted them to its levels and r²SCAN's", "program": "The DFT code and BoltzTraP2 26.3.1", "known_error": "In our only tests with gaps over 1 eV in r²SCAN, on three oxides and TiCoSb, whose gaps reach 2.2 eV, it fell short of all 14 measured coefficients, typically by a third. Our checks add no k-points between the lines that a note describes, so a value can occasionally be off by several times what they show, above all where many bands cross near an edge, as in a supercell."}, "notes": ["Each mass is that of one parabolic band with as many electrons and the same conductivity or Seebeck coefficient.", "The values without an axis are for grains of all orientations side by side.", "While one sign of carrier conducts, the coefficient depends on how the relaxation time changes with energy, and not on its length. The second set of values has scattering in proportion to the density of states, which in doped crystals missed measurements by more, nearly always falling short, and sometimes had the wrong sign.", "The highest power factor is sought among the dopings of 10¹⁷ to 10²¹ per cm³ that give the coefficient the carriers' own sign, and leave the Fermi level within 0.5 eV of the gap.", "Doping only moves the Fermi level in the static crystal's bands, which is crude at 10²¹ per cm³. Phonon drag and polarons are left out, and whether the crystal can be so doped or so heated isn't calculated.", "The remaining notes are on the crystal's structure and ground state.", "The gap in r²SCAN is typically 20 to 30% too narrow, by our tests."], "caution": "Some of these results are doubtful; see the notes after them.", "values": {"net_doping_per_cm3": [1e+18, 1e+19, 1e+20, 1e+21], "seebeck_coefficient_microvolt_per_K": {"300 K": [-338, -156, -42, null], "600 K": [-428, -235, -82, null], "900 K": [-481, -286, -116, null]}, "seebeck_coefficient_with_scattering_by_density_of_states_microvolt_per_K": {"300 K": [-294, -118, -25, null], "600 K": [-381, -191, -51, null], "900 K": [-432, -238, -77, null]}, "seebeck_coefficient_by_axis_microvolt_per_K": {"a": {"300 K": [-338, -156, -42, null], "600 K": [-428, -235, -82, null], "900 K": [-481, -286, -116, null]}, "c": {"300 K": [-338, -155, -42, null], "600 K": [-427, -235, -81, null], "900 K": [-481, -286, -115, null]}}, "conductivity_over_relaxation_time_1e18_per_ohm_m_s": {"300 K": [0.093, 0.92, 8.6, null], "600 K": [0.091, 0.9, 8.5, null], "900 K": [0.088, 0.88, 8.4, null]}, "conductivity_over_relaxation_time_by_axis_1e18_per_ohm_m_s": {"a": {"300 K": [0.094, 0.93, 8.7, null], "600 K": [0.092, 0.91, 8.6, null], "900 K": [0.09, 0.89, 8.5, null]}, "c": {"300 K": [0.091, 0.9, 8.4, null], "600 K": [0.088, 0.88, 8.3, null], "900 K": [0.086, 0.86, 8.1, null]}}, "fermi_level_above_the_conduction_band_bottom_eV": {"300 K": [-0.03, 0.04, 0.25, null], "600 K": [-0.13, 0.01, 0.24, null], "900 K": [-0.24, -0.05, 0.23, null]}, "conductivity_mass_in_electron_masses": {"300 K": [0.3, 0.31, 0.33, null], "600 K": [0.31, 0.31, 0.33, null], "900 K": [0.32, 0.32, 0.34, null]}, "seebeck_mass_in_electron_masses": {"300 K": [0.3, 0.3, 0.3, null], "600 K": [0.3, 0.3, 0.31, null], "900 K": [0.3, 0.3, 0.31, null]}, "highest_power_factor_over_relaxation_time_1e10_W_per_m_K2_s": {"300 K": 2.3, "600 K": 6.3, "900 K": 11}, "doping_at_that_power_factor_per_cm3": {"300 K": 1e+19, "600 K": 4e+19, "900 K": 7e+19}, "seebeck_coefficient_at_that_power_factor_microvolt_per_K": {"300 K": -130, "600 K": -134, "900 K": -135}, "gap_of_these_bands_eV": 5.28}, "structure": {"cell": {"a": 4.929, "c": 26.675}, "sites": [["Ga", "6c", 0, 0, 0.0737], ["Ga", "6c", 0, 0, 0.1784], ["Ga", "6c", 0, 0, 0.3213], ["Al", "6c", 0, 0, 0.4258], ["O", "18f", 0.001, 0.2994, 0.3759], ["O", "18f", 0.0109, 0.6955, 0.1246]], "relaxed_in": "r²SCAN", "starting_structure": "an ordered model of a disordered alloy, made by putting other elements into a structure from the Materials Project or the Crystallography Open Database and relaxing it with the learned potential PET-OMat"}, "ground_state": {"method": "r²SCAN", "program": "dft", "energy_above_hull_meV_per_atom": 21, "magnetic_order": "none"}, "notes_on_the_results": {"notes": ["The bands are r²SCAN's, corrected by a fit to HSE06's own levels at 35 k-points. Near the edges the fit misses a point that is left out of it by about 4 meV, on average.", "The bands have a gap of 5.28 eV, against a gap of 4.21 eV in r²SCAN with spin–orbit coupling.", "Within 0.3 eV of their bottom, the conduction bands have minima at Γ (one valley).", "The sums count the calculated bands' states within 1.2 eV of the band edges, with BoltzTraP2's limit on the Fermi function's argument (fd._FD_XMAX) set to 60. For the second set, our script finds the mean squared velocity at each energy in bins of 0.005 meV, on up to eight randomly shifted k-meshes.", "BoltzTraP2 interpolated the bands from 1,458 k-points that symmetry leaves distinct, and misses further points near the edges by about 1 meV. The crystal's lattice planes lie up to 8.9 Å apart, so each k-point near a band edge was put on a line of 16 across the zone, at right angles to those planes. As a check, the sums were repeated with lines of half as many, and with a Fourier series that is smoother from one line to the next, each time with other random shifts. That changes the given tables of Seebeck coefficients and conductivities by 2% or less, with a coefficient's size taken as at least 86 μV/K and at most 500.", "A null Seebeck coefficient at one doping is where the Fermi level would lie over 0.5 eV beyond the gap, which wasn't calculated."]}, "run_times": {"this_property": ["r²SCAN+SOC single point with band energies, 18 runs (20 atoms, 50 k-points): from 8 s (bands at 5 k-points) to 73 s (bands at 97 k-points) on 16 vCPUs, summing to 14 min.", "Gaussian-process model of a hybrid's correction to the bands, 3 runs: 2 s each on 4 vCPUs (AMD EPYC), summing to 6 s.", "HSE06+SOC single point with band energies, 3 runs (20 atoms, 25 k-points, light settings): from 77 s to 1.7 min (both of those: bands at 9 k-points) on 16 vCPUs (AMD EPYC), summing to 4.6 min.", "BoltzTraP2, band interpolation and Boltzmann transport, 3 runs (20 atoms, 14 bands): from 32 s (730 irreducible k-points) to 40 s (1,458 irreducible k-points) on 4 vCPUs (AMD EPYC), summing to 1.8 min.", "BoltzTraP2, band interpolation and search for valleys (20 atoms, 14 bands, 209 irreducible k-points): 4 s on 4 vCPUs (AMD EPYC).", "Together these used 5.2 vCPU-hours."]}}